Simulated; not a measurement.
{"formula": "CaV2O6", "space_group": "C2/m", "property": "vacancy", "of": {"defect": "Ca vacancy", "charge": 0}, "method": {"name": "r²SCAN supercell, relaxed in a fixed cell", "program": "dft", "known_error": "In 25 pure metals the vacancy's energy was 0.3 eV from the measured one on average and up to 1.1 eV off, and five vacancies other than O's in compounds with a gap were 0.2 to 1.1 eV too low; no alloy or metallic compound was checked, and of magnetic compounds only two oxides, whose O vacancies were 0.3 and 0.9 eV too high."}, "notes": ["It is in a supercell of 72 atoms that repeats every 10.2 Å.", "In the compound the chemical potential of Ca is at most its element's, and wherever it is lower, the vacancy costs less by as much.", "Only the neutral defect was calculated, though in a crystal with a gap a charged one may cost less.", "The remaining notes are on the crystal's structure and ground state.", "In our tests on thirteen oxides of pentavalent V, the gap in r²SCAN was from 13% narrower than the measured one to 30% wider, and more often wider."], "caution": "Some of these results are doubtful; see the notes after them.", "values": {"formation_energy_with_its_atom_put_in_its_element_eV": 11.45, "element_as": "fcc Ca (space group Fm-3m)", "change_of_net_moment_muB": 0.0}, "structure": {"cell": {"a": 10.114, "b": 3.636, "c": 7.131, "beta": 103.5}, "sites": [["Ca", "2a", 0, 0, 0], ["V", "4i", 0.2362, 0, 0.6712], ["O", "4i", 0.0902, 0, 0.7284], ["O", "4i", 0.246, 0, 0.3964], ["O", "4i", 0.3601, 0, 0.874]], "relaxed_in": "r²SCAN", "starting_structure": "a calculated one from the Materials Project"}, "ground_state": {"method": "r²SCAN", "program": "dft", "energy_above_hull_meV_per_atom": 0, "magnetic_order": "none"}, "notes_on_the_results": {"notes": ["With no atom moved, it would take 12.58 eV in a run without spin, and perhaps far less with spin.", "Relaxing moves the nearest atoms: 6 O by between 0.45 Å inwards and 0.36 Å outwards. That counts only the distance from the site, and the whole move is up to 1.45 Å. The distances that shorten by 0.4 Å or more, to under 3.6 Å, are 1 O–O from 3.31 to 1.39 Å, 1 O–V from 3.95 to 2.77 Å, 1 O–V from 4.74 to 3.02 Å, 1 O–O from 3.31 to 2.89 Å, 1 O–O from 4.81 to 3.34 Å and 1 O–O from 4.14 to 3.51 Å. One further O atom moves by 1.2 Å.", "The crystal's gap in r²SCAN is 3.20 eV, and the vacancy leaves 2.0 electrons in it, about 0.3 eV above the valence band, and 2.0 empty states in it, about 2.4 eV above the valence band, and 2.0 empty states in it, about 2.9 eV above the valence band. Further empty levels lie down to about 0.1 eV under the conduction band, and further filled levels lie up to about 0.2 eV above the valence band.", "A learned potential (PET-OMat) gave DFT its first guess, and found no other low minimum by pushing the atoms around this vacancy. Four further starting structures for DFT had a new bond between two of the vacancy's anions. One of those gave the lowest form. Also relaxed: the same site from its first guess, 0.57 eV higher (its largest move is O's 0.21 Å); the same site from a starting structure with bonded anions, 0.67 eV higher (its largest move is O's 0.85 Å and its shortest new contact is O–O at 1.41 Å); the same site from a starting structure with bonded anions, 0.76 eV higher (its largest move is O's 1.29 Å and its shortest new contact is O–O at 1.39 Å); the same site from a starting structure with bonded anions, 0.85 eV higher."]}, "run_times": {"this_property": ["The learned potential PET-OMat, relaxations of a supercell with a vacancy (71 atoms, 1 defect position): 3.0 min on 16 vCPUs (AMD EPYC).", "r²SCAN relaxation in a fixed cell, 7 runs (9 k-points): from 29 s (71 atoms, 5 steps) to 1.8 min (71 atoms, spin-polarised, 9 steps) on 16 vCPUs (AMD EPYC), summing to 8.0 min.", "r²SCAN single point, 15 runs (71 atoms): from 12 s (9 k-points) to 72 s (9 k-points, spin-polarised) on 16 vCPUs (AMD EPYC), summing to 11 min.", "r²SCAN single point, 2 runs (9 atoms): 7 s (144 k-points) and 11 s (72 k-points) on 4 vCPUs (AMD EPYC).", "Together these used 5.9 vCPU-hours.", "Its runs, timed or not, include those on the perfect crystal, but not any shared ones behind its element's energy."]}}